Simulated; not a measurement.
{"formula": "MgHgTe2", "space_group": "P3m1", "property": "phonon spectrum", "method": {"name": "harmonic phonons by finite displacements in r²SCAN+rVV10", "program": "The DFT code for the forces and phonopy 4.13 for the interpolation, with our own scripts for the force constants and sums", "known_error": "In our tests of r²SCAN on insulators without moments, the highest optical frequency at Γ, without any longitudinal shift, was typically 1.3% from the measured one (91 crystals) and the entropy at 298 K 1.2% (62), with nine in ten within about 6 and 4%, but one soft polar mode was 30% too low."}, "notes": ["The force constants are from frozen waves at 8 distinct wavevectors, on a superlattice that is at least 14 Å across.", "The LO–TO splitting is from Born charges and ε∞ found by perturbation theory with r²SCAN.", "The optical frequencies at Γ are without the shift of the longitudinal modes.", "The sums over the modes are given whether or not the crystal survives to each temperature, and leave out anharmonicity and thermal expansion.", "An instability between the calculated wavevectors could be missed, as could a weak one to a uniform strain.", "The Debye temperature is that of a Debye spectrum with the same mean frequency, and can lie far from the usual one, which rests on the sound waves.", "The dispersion's lines are in the reciprocal axes of the conventional cell, and run from Γ up to the wave that doubles the primitive cell. A point with * is interpolated, which is least sure for the lowest branches, and can make a real mode imaginary. At ζ = 0 the longitudinal modes have their shift for that direction.", "The values leave out spin–orbit coupling.", "The remaining notes are on the crystal's structure and ground state.", "The ground state's two gaps alone don't show whether spin–orbit coupling has inverted the bands.", "Without spin–orbit coupling, a narrow gap in r²SCAN+rVV10 of a compound of Sb, Te, Hg or Tl can be too wide as well as too narrow.", "With spin–orbit coupling a gap in r²SCAN+rVV10 is usually too narrow, unless the bands are inverted, so it needn't be nearer the real one than the gap without."], "structure": {"cell": {"a": 4.589, "c": 7.479}, "sites": [["Mg", "1a", 0, 0, 0], ["Hg", "1b", "1/3", "2/3", 0.4932], ["Te", "1a", 0, 0, 0.6251], ["Te", "1b", "1/3", "2/3", 0.1143]], "relaxed_in": "r²SCAN+rVV10", "starting_structure": "a calculated one from the Alexandria database"}, "values": {"has_imaginary_modes": false, "highest_frequency_cm-1": 272, "optical_frequencies_at_gamma_cm-1": [25, 25, 96, 112, 112, 129, 244, 248, 248], "highest_longitudinal_frequency_at_gamma_cm-1": 270, "frequencies_at_zone_boundary_cm-1": {"M": [16, 30, 43, 52, 95, 113, 121, 125, 137, 233, 242, 263], "A": [18, 18, 29, 29, 55, 92, 111, 111, 134, 247, 247, 269], "L": [19, 22, 38, 48, 98, 118, 125, 125, 133, 234, 241, 272]}, "dispersion_cm-1": {"(ζ, 0, 0)": {"ζ = 0": [0, 0, 0, 25, 27, 97, 112, 126, 129, 244, 248, 262], "ζ = 1/8*": [12, 13, 29, 29, 45, 96, 114, 124, 132, 241, 246, 264], "ζ = 1/4": [18, 24, 38, 43, 73, 100, 120, 122, 136, 235, 244, 267], "ζ = 3/8*": [17, 28, 43, 49, 90, 109, 121, 124, 137, 233, 242, 265], "ζ = 1/2": [16, 30, 43, 52, 95, 113, 121, 125, 137, 233, 242, 263]}, "(ζ, ζ, 0)": {"ζ = 0": [0, 0, 0, 25, 27, 97, 112, 126, 129, 244, 248, 262], "ζ = 1/6*": [24, 26, 43, 49, 76, 101, 120, 125, 135, 234, 246, 263], "ζ = 1/4": [25, 30, 50, 63, 91, 110, 118, 131, 137, 232, 245, 256], "ζ = 1/3*": [23, 31, 54, 70, 96, 112, 118, 132, 139, 232, 244, 251], "ζ = 1/2": [16, 30, 43, 52, 95, 113, 121, 125, 137, 233, 242, 263]}, "(0, 0, ζ)": {"ζ = 0": [0, 0, 0, 25, 25, 103, 112, 112, 134, 248, 248, 270], "ζ = 1/8*": [7, 7, 19, 26, 26, 102, 112, 112, 134, 248, 248, 270], "ζ = 1/4*": [13, 13, 27, 27, 36, 99, 112, 112, 134, 247, 247, 270], "ζ = 3/8*": [16, 16, 29, 29, 49, 95, 111, 111, 134, 247, 247, 270], "ζ = 1/2": [18, 18, 29, 29, 55, 92, 111, 111, 134, 247, 247, 269]}}, "density_of_states": {"bin_width_cm-1": 20, "percent_of_modes": [3, 18, 11, 3, 8, 10, 21, 0, 0, 0, 0, 7, 11, 7]}, "mean_frequency_cm-1": 121, "mean_frequency_by_element_cm-1": {"Mg": 225, "Hg": 58, "Te": 101}, "debye_temperature_of_the_mean_frequency_K": 233, "widest_gap_cm-1": 93, "branch_groups": [{"branches": 9, "range_cm-1": [0, 139], "kinetic_energy_percent": {"Te": 63, "Hg": 33}}, {"branches": 3, "range_cm-1": [232, 272], "kinetic_energy_percent": {"Mg": 88, "Te": 12}}], "zero_point_energy_meV_per_atom": 22.5, "vibrational_free_energy_meV_per_atom": {"50 K": 20, "100 K": 11, "200 K": -20, "298 K": -62, "600 K": -237, "1000 K": -527}, "vibrational_entropy_J_per_K_mol_atoms": {"50 K": 11.3, "100 K": 22.2, "200 K": 36.8, "298 K": 46.2, "600 K": 63.2, "1000 K": 75.9}, "isochoric_heat_capacity_J_per_K_mol_atoms": {"50 K": 12.4, "100 K": 18.8, "200 K": 22.9, "298 K": 24.0, "600 K": 24.7, "1000 K": 24.9}, "isochoric_specific_heat_at_298_K_J_per_g_K": 0.2, "mean_on_site_force_constant_N_per_m": {"Mg": 78, "Hg": 62, "Te": 97}, "rms_displacement_along_one_axis_at_298_K_Å": {"Mg": 0.152, "Hg": 0.196, "Te": 0.145}, "rms_displacement_along_one_axis_at_0_K_Å": {"Mg": 0.065, "Hg": 0.049, "Te": 0.044}, "rms_displacement_by_axis_at_298_K_Å": {"Mg": {"c": 0.153, "perpendicular to c": 0.151}, "Hg": {"c": 0.192, "perpendicular to c": 0.198}, "Te": {"c": 0.142, "perpendicular to c": 0.147}}}, "ground_state": {"method": "r²SCAN+rVV10", "program": "dft", "energy_above_hull_meV_per_atom": 15, "magnetic_order": "none"}, "notes_on_the_results": {"notes": ["The zone's boundary is listed only where a wave doubles the cell. The softest mode there has 74% of its kinetic energy on Hg and 26% on Te, and moves the atoms mostly perpendicular to c. Hg moves furthest."]}, "run_times": {"this_property": ["r²SCAN+rVV10 single point (4 atoms, 576 k-points): 29 s on 4 vCPUs (Intel Xeon).", "r²SCAN+rVV10 single point, 56 runs: from 13 s (4 atoms, 576 k-points) to 1.8 min (16 atoms, 144 k-points) on 16 vCPUs, summing to 44 min.", "r²SCAN DFPT permittivity and Born charges with their ground state (4 atoms, 320 k-points, further k-points of its own for the field's response): 24 s on 16 vCPUs (Intel Xeon).", "phonopy, phonon spectrum and thermal properties from given force constants (4 atoms): 2 s on 4 vCPUs (Intel Xeon).", "phonopy, phonon density of states from given force constants (4 atoms): 1 s on 4 vCPUs (Intel Xeon).", "phonopy, phonon dispersion from given force constants (4 atoms): 1 s on 4 vCPUs (Intel Xeon).", "Together these used 12 vCPU-hours."]}}